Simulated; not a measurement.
{"formula": "SrCoF6", "space_group": "R-3", "property": "orbital make-up of the electronic states", "method": {"name": "r²SCAN+U (U = 2.3 eV on Co), with Löwdin's projections of the states", "program": "our DFT code", "known_error": "In our tests on eleven compounds of Cr to Ni, VASP's U, which acts on other orbitals than our DFT code's, gave the d states 1 to 9 points more of the valence edge, in one made the lowest empty state another band's, and moved the d states' centre up by up to 0.4 eV and the anion's p down by up to 0.6 in the five where those were compared, while another choice of orbitals often changes a share by 10 to 60% of itself."}, "notes": ["Our DFT code projects the states on free atoms' orbitals, made orthogonal by Löwdin's method, and our own script averages over energy, so counts and shares are approximate.", "A shell's centre is the mean energy of the middle 80% of its filled states, over all its element's atoms, and its marks are the means around their 10% and 90% points. Its count includes its share of the bonds, so a formally empty shell has one too.", "What a shell has below the lowest energy that is counted, as in the 2s bands of N, O and F, is left out, so its count can be short.", "Energies are from the valence-band top, and states are counted down to −12 eV. A shell may have gaps between its marks, so its centre is a mean and needn't be a level. Weight in a distant band can pull a mark far out, and the centre too.", "The U lowers the filled states of the shell that it acts on and raises the empty ones, so these figures depend on its size.", "The shares of the highest filled and the lowest empty state are means over any states that are degenerate with them. Those within 0.3 eV can differ, since a flatter band nearby can outweigh that state.", "The rest of the states lies in shells that aren't named, such as most elements' outer s, or in no orbital, as between the atoms. Most metals' empty p shells aren't projected on, so their neighbours' counts and shares take in part of that weight.", "The empty d shell of Sr is projected on for the shares, and not for the counts.", "The d shell of Sr is wide enough to take in part of the neighbours' states, so its weight in the filled states can be too high.", "The remaining notes are on the crystal's structure and ground state.", "In our tests on five chlorides and bromides, the gap in r²SCAN with a U was up to 1.5 eV too narrow. We have tested no fluoride, whose gap may be several eV too narrow.", "r²SCAN+U can choose the wrong magnetic order, or give one to a crystal that really has none."], "caution": "The crystal's structure or ground state is in some doubt; see the notes after the results.", "values": {"filled_shells": {"Co 3d": {"electrons_per_atom": 6.7, "centre_eV": -3.43, "lower_mark_eV": -5.2, "upper_mark_eV": -0.3}, "F 2p": {"electrons_per_atom": 5.6, "centre_eV": -2.03, "lower_mark_eV": -4.3, "upper_mark_eV": -0.7}}, "shares_within_0.3_eV_of_the_valence_band_top_percent": {"F 2p": 53, "Co 3d": 45, "Sr 4d": 1, "the rest": 1}, "shares_within_0.3_eV_of_the_conduction_band_bottom_percent": {"Co 3d": 81, "F 2p": 18, "Sr 4d": 1}, "shares_of_the_highest_filled_state_percent": {"F 2p": 56, "Co 3d": 43, "the rest": 1}, "shares_of_the_lowest_empty_state_percent": {"Co 3d": 84, "F 2p": 14, "Sr 4d": 2}, "other_spins_edge_below_the_valence_band_top_eV": 0.41, "other_spins_edge_above_the_conduction_band_bottom_eV": 0.56, "top_and_bottom_have_opposite_spins": false}, "structure": {"cell": {"a": 5.166, "c": 14.229}, "sites": [["Sr", "3a", 0, 0, 0], ["Co", "3b", 0, 0, 0.5], ["F", "18f", 0.0287, 0.4145, 0.0944]], "relaxed_in": "r²SCAN+U (U = 2.3 eV on Co)", "starting_structure": "a calculated one from the Open Quantum Materials Database"}, "ground_state": {"method": "r²SCAN+U", "program": "our DFT code", "energy_above_hull_meV_per_atom": 38, "magnetic_order": "ferromagnetic", "kind_of_order_is_decided_in_this_method": false}, "notes_on_the_results": {"notes": ["The remaining notes are on the crystal's structure and ground state.", "The crystal lies 38 meV per atom above another structure of this formula, one built by analogy with a form of SrNiF₆, in space group R-3m.", "The magnetic order is undecided, since the lowest states are too close to rank with confidence.", "The gap depends on the order: in r²SCAN+U and on the same k-points, another state, with opposed spins and no net moment, has a gap that is 0.15 eV wider.", "The electrons with a U may settle in several states, and this is the lowest that a search found in this cell."]}, "run_times": {"this_property": ["Our DFT code, r²SCAN+U single point with density of states, 2 runs (8 atoms, 6×6×6 k-mesh, 13×13×13 k-mesh for the density of states, spin-polarised): 15 to 40 s each on 16 vCPUs.", "Of these, the runs added for the analysis of the shells (methods run: r²SCAN+U) used 4.0 vCPU-minutes.", "Of these, the runs added for the analysis of the band edges (methods run: r²SCAN+U) used 11 vCPU-minutes.", "A calculation may also rest on runs that weren't added for it."]}}